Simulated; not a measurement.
{"property": "the formation energy and dipole of a step, from a vicinal face", "crystal": "fcc Ir", "terrace": "(100)", "step": "the step along [011]", "vicinal_face": "(3 -1 1)", "PBEsol_sizes_ang": {"terraces' width": 4.07, "step's period": 2.71, "step's height": 1.92}, "series": ["The step along [011] on Ir(100), by the terraces' width", "The step along [011] between (100) terraces, on the (3 -1 1) faces of fcc crystals, by the crystal"], "method": "Plane-wave PAW DFT in VASP 6.6.1, in r²SCAN+rVV10, PBEsol, RPBE and LDA, with the dataset Ir (made for PBE), a cutoff of 400 eV and 0.3 eV of first-order Methfessel–Paxton smearing, from which the energies are extrapolated to none. In rVV10, b is 11.95. PBEsol relaxed the atoms, keeping their symmetry, until no force passed 0.009 eV/Å, with rough real-space projectors and 65 k-points in the whole zone. Each method's energy is a single point on that structure, stretched to the method's own bulk lattice, on 325 k-points in PBEsol and as dense a mesh in the others. Each slab's energy includes a small correction for the truncation of its Ewald sum. The runs have no spin. There is no spin–orbit, zero-point or thermal term. No reconstruction was tried, though some real faces and edges have one.", "definitions": "A vicinal face is a regular staircase of terraces and steps, each one layer high. The step's energy is the face's energy less that of its terraces, for each period or length of step, so it includes the steps' interaction at this spacing. The terraces' part is read from a straight line through the energies of relaxed flat slabs of 4 to 14 layers, whose single points have 1682 k-points, at as many Ir atoms for the area projected on the terrace. That fit, and the mean that gives the terrace's work function, weight the thicker slabs more. The dipole is the fall in the work function from the flat terrace's, times the face's area for each period of step and the vacuum's permittivity, and is positive with its positive end outward. Each slab was cut from the bulk crystal with a centre of inversion, so that its two faces are alike, and no atom is held. Lengths are in Å, and atoms are listed from the outermost in. Neighbours are those within 3.25 Å as cut. An atom's move and the mean change in its distances to them are from the slab as cut. Its d centre is the mean energy of its filled d states, relative to the Fermi level.", "known_errors": "This method missed our check against 13 measured step energies, some of which are free energies at high temperature. r²SCAN+rVV10's median error was 17% (PBEsol 11%, LDA 14%, RPBE 41%), within our mark of 20%, but only 61% of clearly different pairs came in the right order, where we asked for 80%. Its eight values on Cu, Ag, Pt and Pb were all within 20%, and two on TiN(100) within 31%. On Nb(110) it was five times the measured value, whose surface probably held oxygen. Its dipoles were 28% under the measured one on Cu(111), and 76% under on Pt(111). In PBEsol tests, steps' energies on Cu(111), Cu(100), Ru(0001), Mo(110) and Ir(111) stayed within ±1.5% in slabs 16 to 24 Å thick. Al's were up to 17% higher at 18 Å than at 24 Å with a denser k-mesh and wider smearing, and their dipoles were up to 3.5 times as large, or of the other sign. From 24 to 36 Å, four of Al's then stayed within ±3%, though their dipoles still moved by 10 to 28%. One on Ir(110) varied by ±9% from 18 to 30 Å, one on Pb(100) by ±10% from 18 to 24 Å, and one on Pb(111) by ±13% from 18 to 36 Å. On wide terraces of Cu and Ag, a k-mesh 1.7 times as dense each way moved them by 1 to 3%. Relaxing in each method moved those on Cu, Ru, Mo and TiN(100) by at most 0.5%. None of 13 steps found a lower structure when shaken in a cell twice as long.", "step_energy_meV_per_period": {"r²SCAN+rVV10": 249, "PBEsol": 256, "RPBE": 180, "LDA": 271}, "step_energy_meV_per_ang": {"r²SCAN+rVV10": 91.4, "PBEsol": 94.6, "RPBE": 65.6, "LDA": 100.3}, "agreement": "The methods agree on its sign, and their range is 38% of their mean.", "changes_in_PBEsol's_energy_per_period_in_numerical_checks": {"a slab about 13 Å thick in place of 18": "+16 meV (6%)", "a k-mesh about 1.25 times as coarse each way": "-3 meV (1%)", "the two flat slabs of the nearest thicknesses in place of the line through all": "+7 meV (3%)"}, "trial_with_spin": "In r²SCAN+rVV10, on the relaxation's k-mesh and begun with 1 μB on each transition-metal atom, the thinner slab kept no moment over 0.05 μB.", "vicinal_face's_surface_energy_J_per_m2": {"r²SCAN+rVV10": 3.516, "PBEsol": 3.329, "RPBE": 2.612, "LDA": 3.482}, "vicinal_face's_work_function_eV": {"r²SCAN+rVV10": 5.39, "PBEsol": 5.39, "RPBE": 5.12, "LDA": 5.62}, "step_dipole_debye_per_period": {"r²SCAN+rVV10": 0.108, "PBEsol": 0.095, "RPBE": 0.093, "LDA": 0.091}, "change_in_PBEsol's_dipole_on_the_thinner_slab": "-0.006 debye (6%)", "in_PBEsol": {"missing_neighbours_per_period_beyond_the_terraces'": 1.0, "estimate_from_the_terrace's_energy_and_square_roots_of_neighbour_counts_meV_per_period": 398, "fall_in_the_step's_energy_by_relaxation_meV_per_period": 78, "slab": {"face": "(3 -1 1)", "atoms": {"Ir": 14}, "thickness_in_the_terrace's_layers": 9.3, "cell_ang": [[2.712, 0.0, 0.0], [1.356, 4.497, 0.0], [0.0, 0.0, 27.0]], "upper_face's_atoms_that_lack_neighbours": ["Ir at 1.36 2.50 20.84; 7 neighbours; moved by +0.00 +0.04 -0.18; bonds -2.7%; d centre -2.94 eV", "Ir at 1.36 0.02 19.92; 10 neighbours; moved by +0.00 +0.02 +0.06; bonds -0.3%; d centre -3.36 eV"]}}, "terrace's_surface_energy_J_per_m2": {"r²SCAN+rVV10": 3.528, "PBEsol": 3.308, "RPBE": 2.632, "LDA": 3.453}, "terrace's_work_function_eV": {"r²SCAN+rVV10": 5.72, "PBEsol": 5.68, "RPBE": 5.4, "LDA": 5.91}, "bulk_lattices_ang": {"r²SCAN+rVV10": {"a": 3.848}, "PBEsol": {"a": 3.835}, "RPBE": {"a": 3.888}, "LDA": {"a": 3.826}}, "run_times": ["r²SCAN+rVV10 fit of a bulk lattice, in VASP (1 atoms): 113 s on 16 vCPUs (AMD EPYC).", "PBEsol fit of a bulk lattice, in VASP (1 atoms): 34 s on 16 vCPUs (AMD EPYC).", "RPBE fit of a bulk lattice, in VASP (1 atoms): 33 s on 16 vCPUs (AMD EPYC).", "LDA fit of a bulk lattice, in VASP (1 atoms): 56 s on 16 vCPUs (AMD EPYC).", "PBEsol relaxation of a slab, in VASP, 13 runs (4 to 14 atoms): 52 to 1,375 s each on 16 vCPUs (AMD EPYC, Intel Xeon).", "r²SCAN+rVV10 single point of a slab, in VASP, 15 runs (4 to 14 atoms): 196 to 3,228 s each on 16 vCPUs (AMD EPYC, Intel Xeon).", "PBEsol single point of a slab, in VASP, 22 runs (4 to 14 atoms): 46 to 1,279 s each on 16 vCPUs (AMD EPYC, Intel Xeon).", "RPBE single point of a slab, in VASP, 14 runs (4 to 14 atoms): 70 to 662 s each on 16 vCPUs (AMD EPYC, Intel Xeon).", "LDA single point of a slab, in VASP, 19 runs (4 to 14 atoms): 51 to 908 s each on 16 vCPUs (AMD EPYC, Intel Xeon)."]}